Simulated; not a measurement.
{"formula": "La4Zn2O", "space_group": "I4/mmm", "property": "plasma frequency and Fermi velocity", "method": {"name": "r²SCAN", "program": "The DFT code and BoltzTraP2 26.3.1", "known_error": "In our tests on 28 metals, its plasma frequencies missed the measured ones by 13% in the median and were mostly too high, most of all in the magnets Fe and FeSn, at 1.7 and 2.6 times the measured."}, "notes": ["BoltzTraP2 interpolated the bands from 264 irreducible k-points. The sums over the Fermi surface are at 300 K, without spin–orbit coupling. The plasma frequency is Drude's, unscreened. All electrons are taken to have one mean free path λ, which isn't calculated. Correlations that make electrons heavier are left out."], "structure": {"cell": {"a": 5.061, "c": 14.74}, "sites": [["La", "4c", 0, 0.5, 0], ["La", "4e", 0, 0, 0.1839], ["Zn", "4e", 0, 0, 0.3808], ["O", "2a", 0, 0, 0]], "relaxed_in": "r²SCAN", "starting_structure": "a calculated one from the Alexandria database"}, "values": {"plasma_frequency_eV": 2.38, "rms_fermi_velocity_1e5_m_per_s": 3.73, "resistivity_times_mean_free_path_1e-16_ohm_m2": 33.9, "lowest_plasma_frequency_eV": 2.34, "highest_plasma_frequency_eV": 2.45, "resistivity_times_mean_free_path_along_best_axis_1e-16_ohm_m2": 33.1, "resistivity_times_mean_free_path_along_worst_axis_1e-16_ohm_m2": 35.7}, "ground_state": {"method": "r²SCAN", "program": "dft", "energy_above_hull_meV_per_atom": 40, "magnetic_order": "none"}, "notes_on_the_results": {"notes": ["The plasma frequency is 2.34 eV in the ab plane and 2.45 along c, with a root mean square of 2.38. On their own k-mesh, these sums have 0.42 states per eV and atom at the Fermi level.", "The resistivity times λ is 33.1 × 10⁻¹⁶ Ω m² in the ab plane and 35.7 along c, with a harmonic mean of 33.9."]}, "run_times": {"this_property": ["r²SCAN single point with band energies, 2 runs (7 atoms, 243 k-points): 18 s (bands at 46 k-points) and 24 s (bands at 108 k-points) on 4 vCPUs (AMD EPYC).", "r²SCAN single point with band energies, 3 runs (7 atoms, 243 k-points): from 10 s (bands at 264 k-points) to 14 s (bands at 320 k-points) on 16 vCPUs (AMD EPYC), summing to 37 s.", "BoltzTraP2, band interpolation and Boltzmann transport, 3 runs (7 atoms, 6 bands): from 3 s (46 irreducible k-points) to 5 s (264 irreducible k-points) on 4 vCPUs (AMD EPYC), summing to 12 s.", "Together these used 13 vCPU-minutes."]}}